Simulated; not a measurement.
{"formula": "Hf6Fe5Ir", "space_group": "Cmmm", "property": "orbital make-up of the electronic states", "method": {"name": "r²SCAN, with Löwdin's projections of the states", "program": "our DFT code", "known_error": "In our tests on 61 crystals, our DFT code and VASP agreed within 0.05 eV on a centre and 1 point on a share nine times in ten, but another choice of orbitals often changes a share by 10 to 60% of itself, and typically moves a centre by 0.1 eV, or by 0.3 for an early metal's d and 0.7 for a metal's p."}, "notes": ["Our DFT code projects the states on free atoms' orbitals, made orthogonal by Löwdin's method, and our own script averages over energy, so counts and shares are approximate.", "A shell's centre is the mean energy of the middle 80% of its filled states, over all its element's atoms, and its marks are the means around their 10% and 90% points. Its count includes its share of the bonds, so a formally empty shell has one too.", "Energies are from the Fermi level, and states are counted down to −12 eV, or −17 for Hf 5d. A shell may have gaps between its marks, so its centre is a mean and needn't be a level. Weight in a distant band can pull a mark far out, and the centre too.", "Densities of states are of both spins, and are converged to about 5%, except beside narrow peaks and in dips. Those at the Fermi level are averaged over about 0.1 eV, so beside a steep edge they take in its tail.", "The rest of the states lies in shells that aren't named, such as most elements' outer s, or in no orbital, as between the atoms. Most metals' empty p shells aren't projected on, so their neighbours' counts and shares take in part of that weight.", "These states are calculated without spin–orbit coupling, which would split Hf 5d and Ir 5d.", "The remaining notes are on the crystal's structure and ground state.", "r²SCAN puts the magnetic metals Cr, Fe and Co too low in energy beside many of their compounds, so one that has been made can seem unstable, most of all where that element is among its competing phases.", "r²SCAN can give a metal moments that are too large, or that the real one lacks, and can choose the wrong order."], "caution": "The crystal's structure or ground state is in some doubt; see the notes after the results.", "structure": {"cell": {"a": 4.465, "b": 13.388, "c": 6.37}, "sites": [["Hf", "4k", 0, 0, 0.2439], ["Hf", "8n", 0, 0.3308, 0.2472], ["Fe", "2b", 0.5, 0, 0], ["Fe", "4i", 0, 0.166, 0], ["Fe", "4j", 0, 0.1664, 0.5], ["Ir", "2c", 0.5, 0, 0.5]], "relaxed_in": "r²SCAN", "starting_structure": "a calculated one from the Alexandria database"}, "values": {"filled_shells": {"Hf 5d": {"electrons_per_atom": 3.1, "centre_eV": -2.54, "lower_mark_eV": -4.6, "upper_mark_eV": -0.9}, "Fe 3d": {"electrons_per_atom": 6.9, "centre_eV": -1.64, "lower_mark_eV": -3.1, "upper_mark_eV": -0.7}, "Ir 5d": {"electrons_per_atom": 7.9, "centre_eV": -3.75, "lower_mark_eV": -4.8, "upper_mark_eV": -1.9}}, "states_at_the_fermi_level_per_eV_per_atom": 0.34, "mean_states_per_eV_per_atom_in_ranges_from_the_fermi_level": {"−1.5 to 0 eV": 1.35, "−0.3 to 0 eV": 0.34, "0 to 0.3 eV": 0.4, "0 to 1.5 eV": 0.65}, "shares_at_the_fermi_level_percent": {"Hf 5d": 38, "Fe 3d": 37, "Ir 5d": 3, "the rest": 22}, "states_at_the_fermi_level_per_eV_per_atom_of_its_element": {"Hf 5d": 0.26, "Fe 3d": 0.3, "Ir 5d": 0.11}}, "ground_state": {"method": "r²SCAN", "program": "our DFT code", "energy_above_hull_meV_per_atom": 54, "magnetic_order": "antiferromagnetic"}, "notes_on_the_results": {"notes": ["Within 1.5 eV of the Fermi level the density of states, per eV and atom and averaged over about 0.1 eV, is highest (2.48) at −1.40 eV. It stays above half of that from −2.28 to −0.58 eV, which reaches beyond those 1.5 eV. Within 1.5 eV of the Fermi level it is lowest (0.34) at −0.25 eV.", "The remaining notes are on the crystal's structure and ground state.", "In its magnetic order, a distortion strains the crystal by up to 0.8%, which is averaged out in the structure that is given."]}, "run_times": {"this_property": ["Our DFT code, r²SCAN single point with density of states (24 atoms, 144 k-points, 880-point k-mesh for the density of states, spin-polarised): 4.0 min on 16 vCPUs (AMD EPYC)."]}}